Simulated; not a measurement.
{"series": "Ions by the loss of F from InF(OH)ₙ, in the gas", "what_changes": "the number of OH ligands, n", "about": "These values are gathered from the members' own records, and the series may have further members that aren't given here. A pair of members is compared in the methods that have both. The methods disagree on it if two put it in opposite orders, each by more than any stated margin, and it's otherwise too close to tell if one is within that margin. Signs are counted likewise. A percentage is null where the mean size is within the margin. Agreement between methods doesn't show that they're right.", "quantities": [{"quantity": "the threshold at 0 K of dissociative attachment, with the electron on what is lost, in eV", "methods_and_checks": ["A threshold is the least energy that an electron has to bring for the parts at rest, with no barrier or resonance calculated, and a negative one means that the step gives out energy. Single points in PySCF, in a triple-zeta basis with diffuse functions (quadruple zeta for CCSD(T)), on ωB97X-D3(BJ) structures, with a shared spin–orbit shift and, unless the value is vertical, zero-point energy. A member may never have been made. Each ion has the lowest form that any start reached. Other isomers weren't searched for, and may lie lower. Thresholds of attachment aren't checked against measurements."], "members": [{"member": "e⁻ + InF → In + F⁻", "ωB97M-V": 2.01, "PBE0-D3(BJ)": 2.0, "r²SCAN-D4": 2.1, "B2GP-PLYP-D3(BJ)": 2.0, "CCSD(T)": 2.03}, {"member": "e⁻ + InF(OH) → In(OH) + F⁻", "ωB97M-V": -0.49, "PBE0-D3(BJ)": -0.39, "r²SCAN-D4": -0.23, "B2GP-PLYP-D3(BJ)": -0.6, "CCSD(T)": -0.55}, {"member": "e⁻ + InF(OH)2 → In(OH)2 + F⁻", "ωB97M-V": 1.26, "PBE0-D3(BJ)": 1.19, "r²SCAN-D4": 1.2, "B2GP-PLYP-D3(BJ)": 1.18, "CCSD(T)": 1.32}], "agreement": {"margin": 0.05, "all methods": {"on_each_member's_sign": {"agree": 3, "disagree": 0}, "on_each_pair's_order": {"agree": 3, "disagree": 0}}, "PBE0-D3(BJ) against ωB97M-V": {"on_each_member's_sign": {"agree": 3, "disagree": 0}, "on_each_pair's_order": {"agree": 3, "disagree": 0}, "mean_difference": 0.00667, "mean_absolute_difference_as_percent_of_the_mean_size": 4.8, "mean_absolute_difference_in_changes_between_members_as_percent_of_their_mean_size": 6.8}, "r²SCAN-D4 against ωB97M-V": {"on_each_member's_sign": {"agree": 3, "disagree": 0}, "on_each_pair's_order": {"agree": 3, "disagree": 0}, "mean_difference": 0.0967, "mean_absolute_difference_as_percent_of_the_mean_size": 10.9, "mean_absolute_difference_in_changes_between_members_as_percent_of_their_mean_size": 12.8}, "B2GP-PLYP-D3(BJ) against ωB97M-V": {"on_each_member's_sign": {"agree": 3, "disagree": 0}, "on_each_pair's_order": {"agree": 3, "disagree": 0}, "mean_difference": -0.0667, "mean_absolute_difference_as_percent_of_the_mean_size": 5.3, "mean_absolute_difference_in_changes_between_members_as_percent_of_their_mean_size": 4.0}, "CCSD(T) against ωB97M-V": {"on_each_member's_sign": {"agree": 3, "disagree": 0}, "on_each_pair's_order": {"agree": 3, "disagree": 0}, "mean_difference": 0.00667, "mean_absolute_difference_as_percent_of_the_mean_size": 3.7, "mean_absolute_difference_in_changes_between_members_as_percent_of_their_mean_size": 4.8}}}, {"quantity": "the threshold at 0 K of dissociative ionisation, in eV", "methods_and_checks": ["A threshold is the least energy that an electron has to bring for the parts at rest, with no barrier or resonance calculated, and a negative one means that the step gives out energy. Single points in PySCF, in a triple-zeta basis with diffuse functions (quadruple zeta for CCSD(T)), on ωB97X-D3(BJ) structures, with a shared spin–orbit shift and, unless the value is vertical, zero-point energy. A member may never have been made. Each ion has the lowest form that any start reached. Other isomers weren't searched for, and may lie lower. The check that follows covers only the members that are marked as within it. On 16 measured thresholds of dissociative ionisation (of halomethanes, three hydrides and three carbonyls), ωB97M-V is off by a mean of 0.25 eV (2.1%), which passes the limit of 3% that was set beforehand, as do its trends."], "members": [{"member": "e⁻ + InF → In⁺ + F + 2 e⁻", "ωB97M-V": 11.11, "PBE0-D3(BJ)": 11.04, "r²SCAN-D4": 11.3, "B2GP-PLYP-D3(BJ)": 11.09, "CCSD(T)": 11.13}, {"member": "e⁻ + InF(OH) → In(OH)⁺ + F + 2 e⁻", "ωB97M-V": 11.94, "PBE0-D3(BJ)": 11.79, "r²SCAN-D4": 12.01, "B2GP-PLYP-D3(BJ)": 11.9, "CCSD(T)": 11.97}, {"member": "e⁻ + InF(OH)2 → In(OH)2⁺ + F + 2 e⁻", "ωB97M-V": 12.29, "PBE0-D3(BJ)": 12.13, "r²SCAN-D4": 12.29, "B2GP-PLYP-D3(BJ)": 12.25, "CCSD(T)": 12.36}], "agreement": {"margin": 0.05, "all methods": {"on_each_member's_sign": {"agree": 3, "disagree": 0}, "on_each_pair's_order": {"agree": 3, "disagree": 0}}, "PBE0-D3(BJ) against ωB97M-V": {"on_each_member's_sign": {"agree": 3, "disagree": 0}, "on_each_pair's_order": {"agree": 3, "disagree": 0}, "mean_difference": -0.127, "mean_absolute_difference_as_percent_of_the_mean_size": 1.1, "mean_absolute_difference_in_changes_between_members_as_percent_of_their_mean_size": 7.6}, "r²SCAN-D4 against ωB97M-V": {"on_each_member's_sign": {"agree": 3, "disagree": 0}, "on_each_pair's_order": {"agree": 3, "disagree": 0}, "mean_difference": 0.0867, "mean_absolute_difference_as_percent_of_the_mean_size": 0.7, "mean_absolute_difference_in_changes_between_members_as_percent_of_their_mean_size": 16.1}, "B2GP-PLYP-D3(BJ) against ωB97M-V": {"on_each_member's_sign": {"agree": 3, "disagree": 0}, "on_each_pair's_order": {"agree": 3, "disagree": 0}, "mean_difference": -0.0333, "mean_absolute_difference_as_percent_of_the_mean_size": 0.3, "mean_absolute_difference_in_changes_between_members_as_percent_of_their_mean_size": 1.7}, "CCSD(T) against ωB97M-V": {"on_each_member's_sign": {"agree": 3, "disagree": 0}, "on_each_pair's_order": {"agree": 3, "disagree": 0}, "mean_difference": 0.04, "mean_absolute_difference_as_percent_of_the_mean_size": 0.3, "mean_absolute_difference_in_changes_between_members_as_percent_of_their_mean_size": 4.2}}}, {"quantity": "the threshold at 0 K of dissociative attachment, with the electron on what remains, in eV", "methods_and_checks": ["A threshold is the least energy that an electron has to bring for the parts at rest, with no barrier or resonance calculated, and a negative one means that the step gives out energy. Single points in PySCF, in a triple-zeta basis with diffuse functions (quadruple zeta for CCSD(T)), on ωB97X-D3(BJ) structures, with a shared spin–orbit shift and, unless the value is vertical, zero-point energy. A member may never have been made. Each ion has the lowest form that any start reached. Other isomers weren't searched for, and may lie lower. Thresholds of attachment aren't checked against measurements."], "members": [{"member": "e⁻ + InF → In⁻ + F", "note": "One determinant may give only part of the spin–orbit lowering of the free In⁻, so thresholds that produce it may be too high.", "ωB97M-V": 5.11, "PBE0-D3(BJ)": 4.85, "r²SCAN-D4": 4.94, "B2GP-PLYP-D3(BJ)": 5.12, "CCSD(T)": 5.07}, {"member": "e⁻ + InF(OH) → In(OH)⁻ + F", "ωB97M-V": 2.81, "PBE0-D3(BJ)": 2.68, "r²SCAN-D4": 2.85, "B2GP-PLYP-D3(BJ)": 2.72, "CCSD(T)": 2.72}, {"member": "e⁻ + InF(OH)2 → In(OH)2⁻ + F", "ωB97M-V": 2.2, "PBE0-D3(BJ)": 2.14, "r²SCAN-D4": 2.22, "B2GP-PLYP-D3(BJ)": 2.12, "CCSD(T)": 2.19}], "agreement": {"margin": 0.05, "all methods": {"on_each_member's_sign": {"agree": 3, "disagree": 0}, "on_each_pair's_order": {"agree": 3, "disagree": 0}}, "PBE0-D3(BJ) against ωB97M-V": {"on_each_member's_sign": {"agree": 3, "disagree": 0}, "on_each_pair's_order": {"agree": 3, "disagree": 0}, "mean_difference": -0.15, "mean_absolute_difference_as_percent_of_the_mean_size": 4.4, "mean_absolute_difference_in_changes_between_members_as_percent_of_their_mean_size": 6.9}, "r²SCAN-D4 against ωB97M-V": {"on_each_member's_sign": {"agree": 3, "disagree": 0}, "on_each_pair's_order": {"agree": 3, "disagree": 0}, "mean_difference": -0.0367, "mean_absolute_difference_as_percent_of_the_mean_size": 2.3, "mean_absolute_difference_in_changes_between_members_as_percent_of_their_mean_size": 7.2}, "B2GP-PLYP-D3(BJ) against ωB97M-V": {"on_each_member's_sign": {"agree": 3, "disagree": 0}, "on_each_pair's_order": {"agree": 3, "disagree": 0}, "mean_difference": -0.0533, "mean_absolute_difference_as_percent_of_the_mean_size": 1.8, "mean_absolute_difference_in_changes_between_members_as_percent_of_their_mean_size": 3.4}, "CCSD(T) against ωB97M-V": {"on_each_member's_sign": {"agree": 3, "disagree": 0}, "on_each_pair's_order": {"agree": 3, "disagree": 0}, "mean_difference": -0.0467, "mean_absolute_difference_as_percent_of_the_mean_size": 1.4, "mean_absolute_difference_in_changes_between_members_as_percent_of_their_mean_size": 2.7}}}]}